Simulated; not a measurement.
{"formula": "BiIrSe", "space_group": "P2_13", "property": "point defect", "of": {"defect": "O on Se's site"}, "method": {"name": "HSE06 supercell at one k-point, with the atoms held where r²SCAN left them after a search in PBEsol, and corrected for its size", "program": "VASP 6.6.1, with our DFT code for the band gap and the permittivities, and pydefect 0.10.1 for the correction", "known_error": "This sort of defect wasn't checked systematically, but donors' levels deeper than 0.1 eV were 0.3 eV from measured ones on average, and anion vacancies' 0.5 eV."}, "notes": ["An electron that might trap itself beside it wasn't sought. Only the nearest neighbours are listed, so longer bonds may be left out.", "The remaining notes are on the crystal's structure and ground state.", "Without spin–orbit coupling, the gap in r²SCAN of a compound of Pb, Bi or Po can be far wider than the real one, as it is in PbTe and Bi₂Te₃.", "With spin–orbit coupling a gap in r²SCAN is usually too narrow, so it needn't be nearer the real one than the gap without."], "values": {"host_band_gap_eV": 1.18, "stable_charges": [0], "transition_levels": []}, "structure": {"cell": {"a": 6.345}, "sites": [["Bi", "4a", 0.3703, 0.3703, 0.3703], ["Ir", "4a", 0.0132, 0.0132, 0.0132], ["Se", "4a", 0.6208, 0.6208, 0.6208]], "relaxed_in": "r²SCAN", "starting_structure": "a calculated one from the Materials Project"}, "ground_state": {"method": "r²SCAN", "program": "our DFT code", "energy_above_hull_meV_per_atom": 0, "magnetic_order": "none"}, "notes_on_the_results": {"notes": ["Charges from +2 to −2 were calculated, in a supercell of 48 atoms whose images lie 11.0 Å apart. There, at one mean-value k-point, away from Γ, VASP relaxed 14 defect structures with PBEsol, and then, with r²SCAN, the best at each charge that the defect held. A relaxation stops, often at its first step in the second functional, once it is predicted to gain under 4 meV more in the first or 8 meV in the second, and that gain is counted. One that runs out of steps may have up to 50 meV left. The size correction (after Kumagai and Oba) uses a static permittivity of 27.", "VASP then ran HSE06 on two of the defect's structures and on the perfect cell, with the atoms held. Those are the states that were stable in r²SCAN or might become so, and the hybrid hasn't tested any other charge. The valence-band top is the perfect cell's highest level, moved by r²SCAN's step from its k-point to the true top, and the gap of 1.2 eV is HSE06's by our DFT code. These values leave out spin–orbit coupling, which narrows the ground state's gap by 0.16 eV.", "The defect is neutral at every Fermi level, with no level found in the gap. No positive state was found to be stable in the gap (though the crossing (+1/0) lies only 0.19 eV inside the valence band). No negative state was found to be stable in the gap.", "Counting from the valence-band top, the study from r²SCAN's energies, in the same gap, has no level in the gap.", "At a charge of 0, it has 1 Bi at 2.25 Å and 3 Ir at 2.52 to 2.66 Å, where Se had 3 Ir at 2.57 Å and 1 Bi at 2.75 Å."]}, "run_times": {"this_property": ["Our DFT code, HSE06 single point with band energies (12 atoms, 54 k-points, bands at 4 k-points): 85 s on 16 vCPUs (AMD EPYC).", "Our DFT code, HSE06 single point (12 atoms, 54 k-points): 32 s on 16 vCPUs (AMD EPYC).", "Our DFT code, r²SCAN single point with band energies (12 atoms, 5×5×5 k-mesh, bands at 4 k-points): 17 s on 4 vCPUs (AMD EPYC).", "Our DFT code, r²SCAN DFPT Γ-point phonons, permittivity and Born charges with their ground state (12 atoms, 5×5×5 k-mesh, further k-points of its own for the field's response): 78 s on 16 vCPUs (AMD EPYC).", "pydefect, finite-size charge corrections, 16 runs: 2 to 4 s each on 4 vCPUs, summing to 50 s.", "Its runs, timed or not, include those on the perfect crystal, and the semilocal search for the defect's structures."]}}